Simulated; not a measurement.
{"formula": "NaLiPdF6", "space_group": "P4_2nm", "property": "band gap", "method": {"name": "HSE06, without phonons or spin–orbit coupling, but for the values that name the coupling", "program": "dft", "known_error": "We have no test on such crystals, and in our tests on nine compounds of Pd, Pt or Ir without moments, none an oxide, fluoride or chloride, HSE06 missed the measured gap by 0.3 eV on average, either way."}, "notes": ["If this gap lies between the filled and the empty d levels of Pd, excitations within that shell can absorb light far below it."], "structure": {"cell": {"a": 4.821, "c": 9.47}, "sites": [["Na", "2a", 0, 0, 0], ["Li", "2a", 0, 0, 0.3292], ["Pd", "2a", 0, 0, 0.6647], ["F", "4c", 0.1806, 0.1806, 0.5095], ["F", "4c", 0.196, 0.196, 0.8108], ["F", "4c", 0.2188, 0.2188, 0.1716]], "relaxed_in": "r²SCAN", "starting_structure": "a calculated one from the Alexandria database"}, "values": {"band_gap_eV": 4.34, "gap_type": "direct", "valence_top_at": "A", "conduction_bottom_at": "A", "least_direct_gap_eV": 4.34, "band_gap_with_spin_orbit_eV": 4.32}, "ground_state": {"method": "r²SCAN", "program": "dft", "energy_above_hull_meV_per_atom": 23, "band_gap_eV": 2.55, "magnetic_order": "none"}, "notes_on_the_results": {"notes": ["The conduction bands are as low at M, to within 0.01 eV.", "The gap with spin–orbit coupling is HSE06's, less the 0.02 eV that the coupling takes from the gap in r²SCAN on this structure."]}, "run_times": {"this_property": ["HSE06 single point with band energies (18 atoms, 75 k-points, bands at 6 k-points): 39 s on 16 vCPUs (Intel Xeon).", "r²SCAN+SOC single point with band energies (18 atoms, 75 k-points, with a search for the band edges over many further k-points): 54 s on 16 vCPUs (Intel Xeon).", "Together these used 25 vCPU-minutes.", "Of these, the runs added for a study of the band edges with spin–orbit coupling (methods run: r²SCAN+SOC) used 14 vCPU-minutes.", "A calculation may also rest on runs that weren't added for it."]}}